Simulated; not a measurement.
{"formula": "CsOsC3O3Cl3", "space_group": "P2_1/c", "property": "relaxed structure and formation energy", "method": {"name": "r²SCAN", "program": "dft", "known_error": "On oxides and halides in our tests, it missed measured formation enthalpies by 0.07 eV per atom and volumes by 1% on average. Its competing phases and elements may have used any of our builds. Put on one zero, their energies agreed within 0.13 meV per atom in nine of ten, but about one magnetic run in fifty ended in another state."}, "notes": ["The values with spin–orbit coupling rest on a further run, with no atom moved. All the others leave it out.", "The hull is built from a list of measured and predicted phases of these elements, in the same method. Most of those were relaxed by a learned potential and then loosely by DFT, which in a few left the potential's cell as it was.", "In our tests the cohesive energies of 22 transition metals missed by 0.4 eV per atom on average, and a compound carries its elements' errors in proportion.", "A label such as C1 counts that element's sites, in the structure's order.", "Our list of phases has no other structure of this formula, so none was compared.", "The gap in r²SCAN is typically 20 to 30% too narrow, by our tests.", "With spin–orbit coupling a gap in r²SCAN is usually too narrow, so it needn't be nearer the real one than the gap without."], "caution": "Some of these results are doubtful; see the notes after them.", "structure": {"cell": {"a": 9.991, "b": 9.398, "c": 11.147, "beta": 90.22}, "sites": [["Cs", "4e", 0.1215, 0.2495, 0.043], ["Os", "4e", 0.2943, 0.6193, 0.7885], ["C", "4e", 0.2739, 0.6813, 0.2909], ["C", "4e", 0.3696, 0.622, 0.6339], ["C", "4e", 0.4635, 0.6275, 0.8632], ["O", "4e", 0.2625, 0.5604, 0.2954], ["O", "4e", 0.4166, 0.6208, 0.5406], ["O", "4e", 0.4351, 0.1276, 0.5894], ["Cl", "4e", 0.0694, 0.5873, 0.7046], ["Cl", "4e", 0.1932, 0.6066, 0.9872], ["Cl", "4e", 0.3154, 0.1404, 0.2917]], "relaxed_in": "r²SCAN", "before_relaxation": {"source": "a measured one from the Crystallography Open Database", "space_group": "P2_1/c", "cell": {"a": 9.939, "b": 9.099, "c": 11.1, "beta": 90.88}, "sites": [["Cs", "4e", 0.1187, 0.2469, 0.0426], ["Os", "4e", 0.2925, 0.618, 0.7908], ["C", "4e", 0.2764, 0.6732, 0.2889], ["C", "4e", 0.3677, 0.6196, 0.6373], ["C", "4e", 0.4695, 0.6276, 0.866], ["O", "4e", 0.2617, 0.551, 0.2945], ["O", "4e", 0.4143, 0.6166, 0.5409], ["O", "4e", 0.4305, 0.133, 0.586], ["Cl", "4e", 0.0663, 0.5862, 0.7069], ["Cl", "4e", 0.1966, 0.6093, 0.9895], ["Cl", "4e", 0.315, 0.1482, 0.2952]]}}, "values": {"formation_energy_eV_per_atom": -1.163, "energy_above_hull_meV_per_atom": 6, "cohesive_energy_eV_per_atom": 5.17, "band_gap_eV": 4.16, "gap_is_direct": true, "least_direct_gap_eV": 4.16, "density_g_per_cm3": 3.26, "volume_Å3_per_atom": 23.79, "magnetic_order": "none", "formation_energy_with_spin_orbit_eV_per_atom": -1.158, "band_gap_with_spin_orbit_eV": 4.0, "least_direct_gap_with_spin_orbit_eV": 4.01, "dimensions_of_bonding": 3, "is_polar": false, "nearest_neighbours_Å": {"C–O": 1.14, "Os–C": 1.88, "Os–Cl": 2.44, "Cs–O": 3.38}, "neighbours": {"Cs": "1 O at 3.38 Å and 7 Cl at 3.44 to 3.73 Å", "Os": "3 C (2 at 1.88 and 1 at 1.89 Å) and 3 Cl (1 at 2.44 and 2 at 2.45 Å) [OsC₃Cl₃ octahedron]", "C1, C2 and C3": "1 O at 1.14 Å and 1 Os at 1.88 to 1.89 Å (O–C–Os 177 to 178°)", "O1 and O2": "1 C at 1.14 Å", "O3": "1 C at 1.14 Å and 1 Cs at 3.38 Å", "Cl1": "1 Os at 2.45 Å and 3 Cs (2 at 3.68 and 1 at 3.73 Å)", "Cl2 and Cl3": "1 Os at 2.44 to 2.45 Å and 2 Cs at 3.44 to 3.57 Å"}, "lowest_mixture_of_other_formulas": [{"formula": "CO2", "space_group": "Pa-3", "share_of_atoms": 0.409, "formation_energy_eV_per_atom": -1.365, "structure_is_from": "the Materials Project"}, {"formula": "Cs2OsCl6", "space_group": "I4/mmm", "share_of_atoms": 0.409, "formation_energy_eV_per_atom": -1.492, "structure_is_by_analogy": true}, {"formula": "C", "share_of_atoms": 0.136}, {"formula": "Os", "share_of_atoms": 0.045}], "energy_above_that_mixture_meV_per_atom": 6}, "measured": ["Measured at an unlisted temperature: a = 9.939 Å, b = 9.099 Å, c = 11.100 Å and β = 90.88° (Zhurnal Neorganicheskoi Khimii 37, 1997, 1992; COD 1535214). The relaxed volume is 4.3% larger. In the measured cell, the relaxed fractional coordinates put every atom within 0.09 Å of its measured place. One C atom's nearest O in the measured crystal lies at 1.17 Å, and in the relaxed one those two lie 1.14 Å apart. Either the calculation or the measurement may be at fault, since published coordinates are often much less sure than the cell.", "Measured: volume 22.81 Å³/atom (diffraction)."], "notes_on_the_results": {"notes": ["DFT reaches this structure both by itself and after a learned potential has taken the relaxation's first steps. No distortion of lower symmetry was looked for, except any that an order of spins or orbitals brings, so the crystal may be unstable against one.", "The formation energy is relative to bcc Cs, hcp Os, graphite, O₂ molecules and Cl₂ molecules.", "The relaxed crystal is itself among the listed phases, one from the Materials Project, and the Materials Project or the COD lists a sample in its space group.", "No moments survive from a start with parallel spins.", "The band gap is direct, at a point near k = (0.39, 0, 0.45). Here k is in the reciprocal axes of the conventional cell.", "Its band edges weren't searched for again with spin–orbit coupling, so its gap with that may be too wide."]}, "run_times": {"relaxation_and_ground_state": ["The learned potential PET-MAD, first guess at the structure, which DFT may not use (44 atoms): 15 s on 4 vCPUs (Intel Xeon).", "r²SCAN single point, 3 runs (44 atoms): from 18 s (12 k-points, spin-polarised) to 44 s (48 k-points) on 16 vCPUs, summing to 82 s.", "r²SCAN single point (44 atoms, 8 k-points): 21 s on 4 vCPUs (AMD EPYC).", "r²SCAN relaxation, 2 runs (44 atoms): 22 s (8 k-points, 6 steps) and 26 s (12 k-points, 8 steps) on 16 vCPUs (AMD EPYC).", "r²SCAN single point with band energies, 3 runs (44 atoms, 12 k-points): from 20 s (bands at 20 k-points) to 47 s (bands at 58 k-points) on 16 vCPUs (AMD EPYC), summing to 91 s.", "r²SCAN+SOC single point with band energies (44 atoms, 8 k-points, bands at 16 k-points): 45 s on 16 vCPUs (AMD EPYC).", "Together these used 73 vCPU-minutes."]}}